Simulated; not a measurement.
{"formula": "CsNH2SO3", "space_group": "Pnma", "property": "electronic permittivity and Born charges", "method": {"name": "HSE06 perturbation theory, with the ions held, on the structure from r²SCAN", "program": "dft", "known_error": "In our tests of HSE06 on 19 crystals without moments, the electronic permittivity was typically 2% from the measured one, and at worst 35% too low, but no tested crystal was molecular or hydrogen-bonded."}, "notes": ["The indices and the reflectance, at normal incidence, hold well below the gap and above the vibrations, and the polarisability is by Clausius and Mossotti's relation. A single permittivity is a mean over directions, and the single index and the reflectance follow from the mean electronic permittivity. The principal indices are listed lowest first, and the birefringence is their spread.", "Tensors have x along a and y in the plane of a and b, and a Born tensor is that of the atom at its site's listed position, with a row for each direction of the field. An element's sites are numbered in the structure's order.", "The structure's stability wasn't tested in HSE06.", "The remaining notes are on the crystal's structure and ground state.", "A real form can lie above another if it is made at high pressure or temperature. DFT can also misrank two forms, as r²SCAN puts rutile above anatase, and hcp Co above bcc.", "The gap in r²SCAN is typically 20 to 30% too narrow, by our tests."], "caution": "The crystal's structure or ground state is in some doubt; see the notes after the results.", "values": {"electronic_permittivity": 2.29, "refractive_index": 1.51, "principal_refractive_indices": [1.498, 1.515, 1.526], "birefringence": 0.028, "reflectance_below_the_gap": 0.042, "electronic_polarisability_Å3_per_formula_unit": 8.64, "electronic_permittivity_tensor": [[2.3, 0, 0], [0, 2.33, 0], [0, 0, 2.24]], "born_charges_e": [{"site": "Cs", "mean": 1.37, "tensor": [[1.43, 0, 0.07], [0, 1.35, 0], [-0.02, 0, 1.32]]}, {"site": "N", "mean": -1.07, "tensor": [[-1.27, 0, 0.49], [0, -0.86, 0], [0.37, 0, -1.08]]}, {"site": "H", "mean": 0.35, "tensor": [[0.33, 0.21, 0.04], [0.21, 0.46, 0.12], [0.03, 0.13, 0.26]]}, {"site": "S", "mean": 3.15, "tensor": [[3.22, 0, -0.05], [0, 3.32, 0], [-0.03, 0, 2.91]]}, {"site": "O1", "mean": -1.38, "tensor": [[-2.05, 0, 0.49], [0, -1.05, 0], [0.34, 0, -1.04]]}, {"site": "O2", "mean": -1.38, "tensor": [[-0.99, -0.14, 0.06], [-0.23, -1.84, 0.36], [0.07, 0.39, -1.32]]}]}, "structure": {"cell": {"a": 8.625, "b": 6.577, "c": 8.49}, "sites": [["Cs", "4c", 0.1231, 0.25, 0.0803], ["N", "4c", 0.5029, 0.25, 1.0007], ["H", "8d", 0.0073, 0.1249, 0.4286], ["S", "4c", 0.1441, 0.25, 0.6334], ["O", "4c", 0.2943, 0.25, 0.5538], ["O", "8d", 0.1169, 0.0636, 0.7233]], "relaxed_in": "r²SCAN", "starting_structure": "a calculated one from the Materials Project"}, "ground_state": {"method": "r²SCAN", "program": "dft", "energy_above_hull_meV_per_atom": 86, "magnetic_order": "none"}, "notes_on_the_results": {"notes": ["The remaining notes are on the crystal's structure and ground state.", "Another structure of this formula, a measured one (COD 8101552) in space group P2_1/c, lies 26 meV per atom below the crystal."]}, "run_times": {"this_property": ["HSE06 single point (32 atoms, 8 k-points): 27 s on 16 vCPUs (Intel Xeon).", "HSE06 DFPT permittivity and Born charges with their ground state (32 atoms, 8 k-points, further k-points of its own for the field's response): 2.7 min on 16 vCPUs (Intel Xeon).", "Together these used 51 vCPU-minutes."]}}